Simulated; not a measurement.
{"series": "A molecule breaks one of a surface atom's bonds (the etchant: HX; the proton's relay: none; the surface: Ge(110), with one H on each top Ge atom; the site: 1; the bond: to *GeH (a chain bond); the atom's end groups: X₂; the atom's bonds to the solid: 2; the earlier steps: 1 × HX)", "what_changes": "the halogen X", "about": "These values are gathered from the members' own records, and the series may have further members that aren't given here. A pair of members is compared in the methods that have both. The methods disagree on it if two put it in opposite orders, each by more than any stated margin, and it's otherwise too close to tell if one is within that margin. Signs are counted likewise. A percentage is null where the mean size is within the margin. Agreement between methods doesn't show that they're right.", "quantities": [{"quantity": "the adsorption energy, in eV"}, {"quantity": "the reaction energy, in eV", "methods_and_checks": [{"for": ["F", "Cl", "Br"], "about": "Plane-wave PAW DFT on slabs in VASP 6.6.1, with no zero-point terms. A learned potential proposed the structures, r²SCAN+rVV10 converged them, and any other method is a single point on those. Where 17 saddles from the same search were set against experiments, mostly for small molecules on silicon and metals, r²SCAN+rVV10's energy from the gas was off by 0.38 eV on average (70% of their mean size), and too low in 16. Against seven measured activation energies of eliminations from silanes, halodisilanes and germanes in the gas, r²SCAN+rVV10 with zero-point terms was off by 0.18 eV on average (8%), and missed our mark on the changes between like reactions (0.28 eV off, or about 100% of their mean size). On those molecules ωB97M-V (7%) and CCSD(T) (5%) met our marks. The highest step of one atom's removal didn't predict the measured activation energies of eight whole etches of Si and SiO₂, and missed our mark. Three of those, all by halogens or their atoms, had a stage for which no path to a stable product was found, and the other five were off by 0.8 eV on average (about 80%). These checks, and any counts of repeated searches, are from calculations in our DFT code, another code. The quickest 26 of 28 steps that were searched afresh in both codes had the same sort of outcome, though in one a search found only a part of the path. Their r²SCAN+rVV10 barriers and other energies differed by a mean 0.018 eV (under 2%), and by at most 0.05 eV but for two reaction energies (0.13 and 0.28 eV), whose searches probably found different products. The other 2 weren't compared. RPBE has no dispersion term, so can put a state that dispersion binds, as it does a large adsorbed molecule, far too high. The methods' agreement is therefore also counted without it. A value “on a cluster” is a hybrid's on the slab, corrected to the named method on a cluster that is cut from it, and so isn't independent of that hybrid's."}, {"for": ["I"], "about": "Plane-wave PAW DFT on slabs in VASP 6.6.1, with no zero-point terms. A learned potential proposed the structures, r²SCAN+rVV10 converged them, and any other method is a single point on those. Where 17 saddles from the same search were set against experiments, mostly for small molecules on silicon and metals, r²SCAN+rVV10's energy from the gas was off by 0.38 eV on average (70% of their mean size), and too low in 16. Against seven measured activation energies of eliminations from silanes, halodisilanes and germanes in the gas, r²SCAN+rVV10 with zero-point terms was off by 0.18 eV on average (8%), and missed our mark on the changes between like reactions (0.28 eV off, or about 100% of their mean size). On those molecules ωB97M-V (7%) and CCSD(T) (5%) met our marks. The highest step of one atom's removal didn't predict the measured activation energies of eight whole etches of Si and SiO₂, and missed our mark. Three of those, all by halogens or their atoms, had a stage for which no path to a stable product was found, and the other five were off by 0.8 eV on average (about 80%). These checks, and any counts of repeated searches, are from calculations in our DFT code, another code. The quickest 26 of 28 steps that were searched afresh in both codes had the same sort of outcome, though in one a search found only a part of the path. Their r²SCAN+rVV10 barriers and other energies differed by a mean 0.018 eV (under 2%), and by at most 0.05 eV but for two reaction energies (0.13 and 0.28 eV), whose searches probably found different products. The other 2 weren't compared. RPBE has no dispersion term, so can put a state that dispersion binds, as it does a large adsorbed molecule, far too high. The methods' agreement is therefore also counted without it."}], "agreement": {"margin": 0.03, "all methods but RPBE and ωB97M-V on a cluster": {"on_each_pair's_order": {"agree": 1, "disagree": 0}}, "all methods": {"on_each_pair's_order": {"agree": 1, "disagree": 0}}, "HSE06-D3(BJ) against r²SCAN+rVV10": {"on_each_pair's_order": {"agree": 1, "disagree": 0}, "mean_difference": 0.125, "mean_absolute_difference_as_percent_of_the_mean_size": 37.3}, "rev-vdW-DF2 against r²SCAN+rVV10": {"on_each_pair's_order": {"agree": 1, "disagree": 0}, "mean_difference": 0.07, "mean_absolute_difference_as_percent_of_the_mean_size": 20.9}, "RPBE against r²SCAN+rVV10": {"on_each_pair's_order": {"agree": 1, "disagree": 0}, "mean_difference": 0.55, "mean_absolute_difference_as_percent_of_the_mean_size": 164.2}}}]}